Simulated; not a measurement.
{"property": "adsorption energy beyond DFT", "adsorbate": "Mo(CO)6", "adsorbate_name": "hexacarbonylmolybdenum", "adsorbate_formula": "C6MoO6", "surface": "bare monoclinic HfO₂(001)", "series": ["Adsorption of compounds of Mo on bare monoclinic HfO₂(001), changing the ligands", "Adsorption of Mo(CO)6 on monoclinic HfO₂(001), changing how the surface is ended"], "definition": "The energy of the slab with one adsorbate, less those of the relaxed clean slab and the free adsorbate, so that a negative one means binding. It has no zero-point, thermal or spin–orbit term.", "slab": "The slab was cut from the bulk crystal, with 4 trilayers, of which the lowest is held. Its back is bare and relaxed. Its cell has 64 O and 32 Hf, and one adsorbate on one side, which is 0.95 per nm².", "structures": "A value beyond DFT is from single points on r²SCAN+rVV10's lattice and structures, and not at its own minimum. The structure with the adsorbate is the lowest found in which it stays whole, from poses that learned potentials proposed. 1 of its O is bonded to 2 Hf of the surface; 1 of its O is bonded to 1 Hf of the surface; 1 of its C is bonded to 1 O of the surface. Within the slab 2 Hf–O bonds opened and 1 Hf–O bond formed.", "methods": {"RPA": "Exact exchange and the RPA's correlation on PBEsol's orbitals, with PAW, cutoffs of 570 eV for the orbitals and 200 eV for the response, and the DFT code's own corrections for that cutoff and for the mesh. It takes the whole slab, without spin, in a cell 26 Å high, with the Γ point, and the free adsorbate in a box. rSE adds renormalised single excitations.", "the functionals": "Plane-wave PAW DFT, with a dipole correction and Gaussian smearing of 0.01 eV, extrapolated to none. r²SCAN+rVV10 relaxed the slabs at a cutoff of 570 eV with the Γ point. rev-vdW-DF2, RPBE-D3, HSE06-D3 and ωB97M-V are self-consistent single points on those structures, at 510 eV (570 for ωB97M-V). D3 is the dftd3 library's, with zero damping for RPBE and Becke–Johnson damping for HSE06. The free adsorbate is in a box, at Γ, relaxed from a conformer that the learned potential OrbMol chose. The DFT code's cutoffs are the middle of a smooth edge, and its single points have its search for lower electronic states. The slab's runs have no spin, and that with the adsorbate was tested for a magnetic state."}, "known_errors": {"beyond DFT": "This sort of face and adsorbate is unchecked against measurements. Against 13 measured energies of small molecules on bare TiO₂, RPA+rSE erred by 0.23 eV (29%) on average, nearly all by binding too strongly, which missed our marks; RPA erred by 0.06 eV (8%) on average, which met our marks; r²SCAN+rVV10 erred by 0.14 eV (18%) in the same cases. rSE can overshoot in bonds to a metal with an empty d shell. In 76 adsorptions on covalent faces, mostly weak ones (with a median of 0.4 eV), correcting a cluster to CCSD(T) moved RPA+rSE by 0.03 eV (6%) on average, and the RPA alone lay 0.09 eV (17%) from the result. In tests of convergence alone, a finer mesh or a higher response cutoff moved the RPA by 0.01 eV (1%) on average.", "the functionals": "Against 25 measured energies of small molecules on bare MgO, TiO₂ and ZnO, r²SCAN+rVV10 passed our check. It missed them by 0.12 eV on average (20% of their mean), always binding too strongly, and changes between like cases by 0.08 eV (23%). The other methods' errors in the energies were 9% in rev-vdW-DF2, 17% in RPBE-D3, 24% in HSE06-D3 and 19% in ωB97M-V. None of those adsorbates had Mo, so this case counts as unchecked. In 76 adsorptions of molecules on silicon and, less often, its oxide and nitride, mostly weak ones, the mean differences from our values corrected to CCSD(T) were 8% (0.05 eV) for r²SCAN+rVV10, 10% for rev-vdW-DF2, 12% for ωB97M-V, 15% for RPBE-D3 and 17% for HSE06-D3. In 70 random cases, two searches that were at least as thorough as this one differed by over 0.05 eV in five (by up to 1.2 eV, or about 50%), and in a sixth only one of them found a minimum with the molecule whole. So a lower structure is missed in a few per cent or more. In 25 cases, 1.3 to 2 times the area moved the energy by 0.02 eV on average (1%), and 0.19 at most. In 27 cases on nine crystalline faces, a slab half as thick again moved it by 0.01 eV on average (1%) and 0.08 at most, but on rutile TiO₂(110) the thickness moved it by up to 0.3 eV (12%)."}, "notes": ["The energies here count from a higher, metastable form."], "adsorption_energy_eV": {"RPA+rSE": -2.09, "RPA": -2.03, "r²SCAN+rVV10": -2.29, "rev-vdW-DF2": -1.71, "RPBE-D3": -1.28, "HSE06-D3": -2.53, "ωB97M-V": -2.15}, "agreement": "All the methods agree on the sign.", "parts_of_RPA+rSE_eV": {"without_correlation": -0.45, "RPA_correlation": -1.58, "single_excitations": -0.06}, "structure": {"about": "In Å, from the slab's nearest atom, with z along the outward normal.", "cell_ang": [[10.179, 0.0, 0.0], [0.0, 10.368, 0.0], [0.0, 0.0, 31.0]], "adsorbate": ["Mo 2.06 -0.34 2.33", "C 1.88 1.72 2.41", "O 1.77 2.85 2.46", "C 2.85 -0.31 4.23", "O 3.31 -0.28 5.28", "C 3.71 -0.15 1.35", "O 4.53 0.00 0.48", "C 0.04 -0.51 2.89", "O -1.07 -0.60 3.10", "C 1.20 -0.27 0.32", "O 1.98 -0.52 -0.77", "C 2.24 -2.39 2.35", "O 2.35 -3.53 2.41"], "nearest_atoms_of_the_slab": ["O 0.00 0.00 0.00", "Hf 2.19 -2.25 -1.91", "Hf 3.79 0.79 -1.45", "O 3.64 -0.92 -2.71", "O 2.77 2.16 -0.57", "O 1.26 -1.28 -3.65", "O 7.26 -0.52 -0.80", "O 3.09 -3.50 -0.65", "Hf -1.43 0.71 -1.33", "O 5.27 1.92 -2.15", "O 2.92 1.62 -3.19", "O 0.15 1.95 -2.20", "O 0.46 -3.19 -2.23", "Hf 2.31 0.14 -4.52", "O 0.60 4.59 -0.80"]}, "run_times": ["the RPA on PBEsol's orbitals, in the DFT code (109 atoms): 62 s on one H100.", "the RPA on PBEsol's orbitals, in the DFT code (96 atoms): 57 s on one H200.", "the RPA on PBEsol's orbitals, for the free adsorbate, in the DFT code (13 atoms): 70 s on one H200."]}